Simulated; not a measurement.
{"formula": "YRuGa4", "space_group": "P2_1/m", "property": "optical response and colour of a metal", "method": {"name": "r²SCAN", "program": "dft", "known_error": "In our tests on 21 metals, its reflectance near 633 nm missed the measured one by 4 percentage points in the median, but by 19 to 28 in copper, TiN and AuAl₂, and in an earlier test by 38 in VN."}, "notes": ["The spectrum is that of independent particles, without local fields or spin–orbit coupling. The free electrons' damping isn't calculated, but taken as 0.1 eV. The transitions between bands are smeared by 0.1 eV, and their lifetimes, which would smooth peaks and dips, are left out.", "A reflectance is a flat surface's at normal incidence, and the colour is that of its mirror reflection in daylight. They and ε are means over polarisations. The film is free-standing and has that mean ε, and the sunlight is AM1.5G. The sphere is far smaller than the wavelength, and a value for a range is a mean over photon energy.", "The lowest plasmon is taken as the first energy at which ε₁ rises through zero with an ε₂ under 2, or under 5 if that zero is sharp. The strongest peak of energy loss can lie far higher. Over 8 eV ε₁ often grazes zero, so the plasmon can be many eV wide, and another zero could have counted. Its energy hasn't been tested against measurement."], "values": {"unscreened_plasma_energy_of_free_electrons_eV": 3.56, "least_unscreened_plasma_energy_over_polarisations_eV": 2.97, "polarisation_of_plasmon_and_onset": "in the direction in which the crystal conducts best", "lowest_plasmon_eV": 14.92, "interband_onset_eV": null, "reflectance_percent": {"450 nm": 56, "550 nm": 56, "633 nm": 57, "650 nm": 57}, "permittivity_at_633_nm": {"ε1": -0.1, "ε2": 23}, "interband_ε2": {"0.5 eV": 72, "0.75 eV": 62, "1 eV": 42, "1.25 eV": 38, "1.5 eV": 30, "2 eV": 23, "3 eV": 18, "5 eV": 8.3}, "plasmonic_quality_−ε1/ε2_at_633_nm": 0.0, "colour_CIELAB": {"L*": 80, "a*": 0, "b*": 1, "C*": 1}, "sunlight_absorbed_by_an_opaque_piece_percent": 39, "daylight_through_a_10_nm_film_percent": 19, "width_of_hyperbolic_range_eV": 0.0, "absorption_of_a_small_sphere_in_water_um2_per_um3": {"400 to 700 nm": 13, "700 to 1350 nm": 4.3}, "mean_interband_ε2_from_800_to_2500_nm": 47}, "structure": {"cell": {"a": 4.228, "b": 6.272, "c": 8.15, "beta": 101.66}, "sites": [["Y", "2e", 0.4091, 0.25, 0.7695], ["Ru", "2e", 0.6667, 0.25, 0.444], ["Ga", "2a", 0, 0, 0], ["Ga", "2e", 0.5527, 0.25, 0.1372], ["Ga", "4f", 0.1338, 0.0463, 0.3603]], "relaxed_in": "r²SCAN", "starting_structure": "a calculated one from the Alexandria database"}, "ground_state": {"method": "r²SCAN", "program": "dft", "energy_above_hull_meV_per_atom": 92, "magnetic_order": "none"}, "notes_on_the_results": {"notes": ["The free electrons' plasma energy is 3.56 eV (4.3 along a, 3.3 along b and 3.0 perpendicular to the ab plane). The plasmon is given for light polarised in the direction in which the crystal conducts best. With the transitions between bands, the lowest plasmon lies at 14.92 eV, where that polarisation's ε₁ rises through zero and ε₂, with the free electrons' part, is 0.49.", "For light polarised in the direction in which the crystal conducts best, the ε₂ of the transitions between bands is already over 1 at 0.3 eV, the lowest energy that is looked at, so no onset is given. A clear window, in which it stays under 1 just above the plasmon, is looked for only where the plasmon lies under 5 eV.", "At 633 nm, by axis, ε is −6.6 + 24i at 7° from a, −1.9 + 21i along b and 8.2 + 24i nearly perpendicular to the ab plane. Depending on the polarisation, the reflectance runs from 52 to 62%, a contrast of 10 points.", "The absorption of a small sphere of it in water has no strong, clear peak between 0.5 and 5 eV, but rises to 65 μm² per μm³ by 5 eV. The sphere's plasmon needs ε₁ near −3.5 and a small ε₂.", "From 0.47 eV to 2.74 eV, ε₁ is negative for one polarisation and positive for another. But to count as hyperbolic it has to be larger in size than ε₂ in both, and no such range is 0.05 eV wide. Within that stretch it comes nearest at 1.72 eV, where ε is −8.3 + 25i along b and 7.5 + 23i nearly perpendicular to the ab plane."]}, "run_times": {"this_property": ["r²SCAN single point with independent-particle optics (12 atoms, 300 k-points, 75-point k-mesh for the optics, 164 bands, k·p interpolation between the k-points): 53 s on 16 vCPUs (Intel Xeon)."]}}